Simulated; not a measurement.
{"material": "amorphous In₅₉Ge₂₂W₁₉ oxide", "family": "amorphous oxide semiconductors", "design": {"base": "In", "second": "W", "second_percent": 19, "third": "Ge", "third_percent": 22, "fourth": null, "fourth_percent": 0}, "nominal_atomic_percent": {"Ge": 7.6, "In": 20.38, "O": 65.46, "W": 6.56}, "method": "One cell of this glass, which learned potentials quenched from the melt and DFT then relaxed. One cell's values scatter about the glass's. Springs kept the hot anions from pairing. So fast a quench leaves more disorder than a real glass has, and the composition may really crystallise or unmix. VASP then calculated the cells in r²SCAN+rVV10 at one k-point, without spin. A cell counts as relaxed if no force is over 0.15 eV/Å. A learned potential proposes how the ions follow a strain or a field, and directions in which it slides are pinned. That can leave one cell's modulus a fifth too high. The moduli are Voigt's averages, an upper bound. Neighbours are counted within 1.32 times the cation's usual distance to its three nearest anions, and their means are over the cations. The mean bond length averages each kind of bond's median. The formation energy is from the elements' crystals and molecules, whose runs had their own cutoff and k-meshes, with no correction. The electrons' responses are plain r²SCAN's. The spectrum is of independent electrons on a finer mesh, with the empty bands raised by HSE06's shift. Tauc's line is fitted where α is 30,000 to 200,000 per cm, and no gap is given where it ends well below the cells' lowest transitions. The index is at 633 nm, from ε∞ in a finite field, with that spectrum's dispersion.", "check_against_measurements": {"summary": "Against measurements on dense films and bulk glasses of oxides and oxynitrides, this method's mean error, and its root-mean-square error in a change, were: density 1% low and 5% (45 cases); Young's modulus 18% low and 21% (29 cases); index 1% high and 3% (34 cases); dielectric constant κ 3% low and 37% (76 cases); Tauc gap 13% low and 23% (31 cases, and 1 with no value). Over amorphous materials of all sorts, they were 1% high and 2% for 50 bond lengths, and 1% high and 13% for 53 coordination numbers. No formation energy or thermal conductivity was compared.", "properties": {"density": {"bar": "met", "least_change_taken_as_resolved": "12%"}, "Young's modulus": {"bar": "missed, with an error in a change of 21% (23% among films), against a bar of 11% and 64% for predicting no change", "least_change_taken_as_resolved": "26%"}, "refractive index": {"bar": "missed, with an error in a change of 4.1% among films, against a bar of 3.5% and 19% for predicting no change", "least_change_taken_as_resolved": "7%"}, "dielectric constant κ": {"bar": "missed, with an error in a change of 37% (45% among films), against a bar of 15% and 90% for predicting no change", "least_change_taken_as_resolved": "57%"}, "mean bond length": {"bar": "missed, with an error in a change of 2.7% among films, against a bar of 2% and 22% for predicting no change", "least_change_taken_as_resolved": "4%"}, "mean coordination number": {"bar": "missed, with an error in a change of 13% (15% among films), against a bar of 10% and 69% for predicting no change", "least_change_taken_as_resolved": "17%"}}}, "atoms_in_the_cell": {"Ge": 7, "In": 20, "O": 65, "W": 7}, "density_g_per_cm3": 6.567, "youngs_modulus_gpa": 87.878, "mean_coordination": 5.441, "mean_bond_length_angstrom": 2.032, "formation_energy_ev_per_atom": -1.926, "bulk_modulus_gpa": 68.114, "shear_modulus_gpa": 34.194, "failures": [], "structure_from_the_learned_potential": {"cubic_cell_side_angstrom": 10.933, "positions_angstrom": {"Ge": [[0.707, 8.417, 8.698], [3.886, 8.948, 5.917], [6.382, 0.098, 5.044], [6.608, 10.165, 2.312], [10.102, 3.814, 5.665], [3.706, 3.035, 3.939], [8.402, 0.601, 7.793]], "In": [[0.916, 6.8, 0.541], [6.068, 7.401, 0.647], [3.605, 0.396, 2.308], [7.24, 6.646, 6.08], [3.42, 2.581, 7.035], [5.135, 1.198, 10.229], [8.398, 1.531, 0.493], [1.137, 5.062, 8.224], [3.451, 5.765, 5.365], [6.647, 4.121, 1.141], [6.047, 9.376, 8.3], [8.696, 6.271, 3.108], [0.892, 10.796, 6.449], [3.231, 9.596, 9.748], [10.559, 7.159, 5.862], [9.345, 9.775, 4.73], [10.266, 4.145, 0.43], [4.774, 6.609, 8.335], [8.778, 6.612, 8.978], [0.883, 5.022, 3.277]], "O": [[1.417, 3.345, 9.42], [10.681, 5.688, 9.978], [8.232, 9.262, 1.744], [7.828, 4.759, 9.39], [6.695, 3.084, 3.088], [8.614, 7.721, 4.639], [2.795, 4.54, 3.767], [1.568, 9.839, 8.245], [7.533, 10.633, 8.998], [0.861, 7.032, 7.637], [5.623, 8.77, 2.049], [5.117, 2.48, 8.216], [3.756, 7.817, 4.544], [1.772, 8.112, 10.118], [2.958, 5.743, 9.351], [6.602, 2.666, 10.474], [8.569, 3.436, 1.304], [1.915, 6.967, 2.41], [9.477, 10.778, 10.755], [5.158, 6.426, 6.292], [10.689, 8.512, 1.018], [6.219, 1.788, 5.46], [5.474, 9.807, 6.02], [2.395, 9.716, 5.341], [3.855, 10.887, 0.346], [1.21, 0.735, 10.209], [9.08, 6.204, 6.995], [4.069, 2.426, 2.385], [6.725, 4.283, 6.853], [4.84, 5.327, 0.882], [7.273, 6.037, 1.647], [4.954, 8.066, 9.942], [7.911, 10.804, 6.246], [3.845, 8.407, 7.569], [9.942, 2.434, 10.083], [2.718, 9.457, 2.583], [1.652, 1.532, 7.517], [9.669, 1.046, 2.3], [10.657, 0.546, 4.75], [6.669, 0.463, 1.048], [9.989, 8.442, 9.316], [5.264, 4.801, 9.291], [2.06, 4.917, 0.741], [7.616, 10.506, 3.82], [0.372, 3.011, 4.631], [3.213, 1.852, 5.106], [7.311, 5.258, 4.457], [4.94, 3.97, 4.899], [8.581, 3.011, 5.28], [10.163, 0.759, 7.91], [1.494, 6.704, 4.923], [3.757, 2.903, 10.576], [10.13, 5.308, 4.641], [10.442, 9.178, 6.41], [5.318, 10.923, 3.509], [4.611, 10.784, 8.729], [1.571, 0.883, 2.704], [10.39, 5.828, 1.901], [2.729, 4.541, 6.904], [7.85, 2.25, 8.085], [0.244, 8.803, 3.781], [7.941, 7.821, 10.542], [10.622, 3.827, 7.291], [0.324, 3.233, 2.139], [6.888, 7.515, 7.989]], "W": [[6.806, 3.48, 4.789], [3.555, 4.635, 10.702], [1.953, 8.301, 3.661], [0.497, 1.813, 9.097], [6.663, 3.622, 8.529], [0.106, 1.669, 3.217], [9.226, 9.085, 0.236]]}}, "structure_relaxed_by_dft": {"cubic_cell_side_angstrom": 10.907, "positions_angstrom": {"Ge": [[0.695, 8.426, 8.634], [3.878, 8.893, 5.896], [6.358, 0.095, 5.052], [6.604, 10.144, 2.314], [10.104, 3.796, 5.668], [3.725, 3.03, 3.896], [8.386, 0.597, 7.806]], "In": [[0.916, 6.804, 0.514], [6.033, 7.366, 0.64], [3.622, 0.422, 2.28], [7.224, 6.62, 6.075], [3.433, 2.568, 6.992], [5.148, 1.166, 10.168], [8.384, 1.552, 0.503], [1.157, 5.077, 8.193], [3.471, 5.738, 5.311], [6.521, 4.04, 1.231], [6.027, 9.334, 8.284], [8.634, 6.247, 3.083], [0.894, 10.784, 6.422], [3.21, 9.585, 9.719], [10.536, 7.14, 5.821], [9.322, 9.746, 4.725], [10.194, 4.183, 0.431], [4.726, 6.566, 8.323], [8.762, 6.608, 8.955], [0.888, 5.045, 3.241]], "O": [[1.491, 3.364, 9.378], [10.65, 5.696, 9.934], [8.244, 9.285, 1.749], [7.829, 4.759, 9.366], [6.734, 2.974, 3.141], [8.573, 7.698, 4.62], [2.796, 4.523, 3.711], [1.573, 9.851, 8.212], [7.482, 10.614, 9.008], [0.866, 7.032, 7.584], [5.63, 8.733, 2.066], [5.118, 2.472, 8.188], [3.759, 7.794, 4.484], [1.765, 8.099, 10.057], [2.937, 5.735, 9.354], [6.582, 2.66, 10.454], [8.497, 3.472, 1.297], [1.944, 6.956, 2.365], [9.453, 10.791, 10.704], [5.146, 6.439, 6.27], [10.71, 8.547, 0.99], [6.173, 1.773, 5.531], [5.466, 9.753, 6.018], [2.37, 9.655, 5.328], [3.872, 10.845, 0.334], [1.256, 0.763, 10.173], [9.074, 6.175, 6.969], [4.16, 2.453, 2.336], [6.704, 4.273, 6.847], [4.726, 5.253, 0.926], [7.157, 5.976, 1.684], [4.928, 8.051, 9.92], [7.893, 10.773, 6.257], [3.793, 8.351, 7.548], [9.961, 2.462, 10.074], [2.672, 9.485, 2.571], [1.658, 1.55, 7.473], [9.628, 1.068, 2.294], [10.647, 0.519, 4.721], [6.648, 0.481, 1.053], [9.954, 8.45, 9.281], [5.244, 4.781, 9.317], [1.956, 4.851, 0.737], [7.601, 10.496, 3.829], [0.403, 2.967, 4.655], [3.223, 1.83, 5.053], [7.306, 5.215, 4.459], [4.94, 3.97, 4.873], [8.588, 2.964, 5.311], [10.151, 0.774, 7.899], [1.501, 6.668, 4.885], [3.752, 2.834, 10.562], [10.112, 5.274, 4.618], [10.409, 9.153, 6.425], [5.292, 10.897, 3.523], [4.581, 10.753, 8.659], [1.597, 0.96, 2.649], [10.336, 5.866, 1.882], [2.76, 4.541, 6.877], [7.847, 2.25, 8.109], [0.226, 8.747, 3.78], [7.939, 7.79, 10.558], [10.631, 3.804, 7.301], [0.251, 3.273, 2.172], [6.877, 7.476, 7.988]], "W": [[6.809, 3.442, 4.835], [3.478, 4.562, 10.69], [1.956, 8.285, 3.633], [0.528, 1.847, 9.069], [6.647, 3.619, 8.545], [0.104, 1.681, 3.21], [9.221, 9.09, 0.227]]}}, "run_times": ["melt and quench on the learned potential PET-MAD-S 1.6 (with VASP's single points, to correct its pressure), 6 runs (98 to 99 atoms): 2,543 to 3,236 s each on 16 vCPUs (AMD EPYC, Intel Xeon).", "r²SCAN+rVV10 relaxation in VASP, 6 runs (98 to 99 atoms): 1,520 to 6,391 s each on 16 vCPUs (AMD EPYC).", "r²SCAN response to a field in VASP, 4 runs (98 to 99 atoms): 2,272 to 3,803 s each on 16 vCPUs (AMD EPYC).", "r²SCAN+rVV10 force constants in VASP, 4 runs (98 to 99 atoms): 1,505 to 1,710 s each on 16 vCPUs (AMD EPYC).", "r²SCAN+rVV10 elastic constants in VASP, 6 runs (98 to 99 atoms): 2,605 to 4,091 s each on 16 vCPUs (AMD EPYC, Intel Xeon).", "HSE06 levels in VASP, 4 runs (98 to 99 atoms): 246 to 360 s each on 16 vCPUs (AMD EPYC).", "r²SCAN optical spectrum in VASP, 4 runs (98 to 99 atoms): 1,943 to 2,441 s each on 16 vCPUs (AMD EPYC)."]}